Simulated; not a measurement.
{"formula": "ScTi2Rh3", "space_group": "P4/mmm", "property": "electric field gradients and quadrupole couplings", "method": {"name": "r²SCAN", "program": "dft", "known_error": "In our tests on 74 crystals, 83 quadrupole couplings of various elements lay typically 10% from the measured ones, and within 25% four times in five, though small ones can be far off."}, "notes": ["The gradients are for atoms at rest. Vzz is the tensor's principal value of largest size. A coupling is the size of eQVzz/h, for the isotope's tabulated quadrupole moment Q (Stone, IAEA, INDC(NDS)-0833, 2021). A site's number counts its element's sites in the structure's order."], "caution": "Some of these results are doubtful; see the notes after them.", "structure": {"cell": {"a": 3.038, "c": 10.027}, "sites": [["Sc", "1a", 0, 0, 0], ["Ti", "2g", 0, 0, 0.3381], ["Rh", "1d", 0.5, 0.5, 0.5], ["Rh", "2h", 0.5, 0.5, 0.1882]], "relaxed_in": "r²SCAN", "starting_structure": "a calculated one from the Alexandria database"}, "values": {"sites": {"Sc": {"Vzz_1e21_V_per_m2": -2.46, "asymmetry": 0.0, "Vzz_axis": "along c", "isotope": "45Sc", "quadrupole_coupling_size_MHz": 13.1, "highest_NQR_line_MHz": 2.81}, "Ti": {"Vzz_1e21_V_per_m2": 0.13, "asymmetry": 0.0, "isotope": "49Ti", "quadrupole_coupling_size_MHz": 0.794, "highest_NQR_line_MHz": 0.17}, "Rh1": {"Vzz_1e21_V_per_m2": -1.12, "asymmetry": 0.0}, "Rh2": {"Vzz_1e21_V_per_m2": 0.56, "asymmetry": 0.0}}}, "ground_state": {"method": "r²SCAN", "program": "dft", "energy_above_hull_meV_per_atom": 21, "magnetic_order": "none"}, "notes_on_the_results": {"notes": ["At Ti, Rh1 and Rh2, a coarser mesh of k-points may change the gradient by up to a quarter, or by 0.04 × 10²¹ V/m² where it is small."]}, "run_times": {"this_property": ["r²SCAN single point with electric field gradients (6 atoms, 4,332 k-points): 11 s on 16 vCPUs (AMD EPYC).", "r²SCAN single point with electric field gradients (6 atoms, 2,048 k-points): 20 s on 4 vCPUs (AMD EPYC).", "Together these used 4.3 vCPU-minutes."]}}